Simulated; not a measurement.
{"formula": "NaPrO2", "space_group": "I4_1/amd", "property": "point defect", "of": {"defect": "N on O's site"}, "method": {"name": "HSE06 supercell at one k-point, with the atoms held where r²SCAN left them after a search in PBEsol, and corrected for its size", "program": "VASP 6.6.1, with our DFT code for the band gap and the permittivities, and pydefect 0.10.1 for the correction"}, "notes": ["Charges from +3 to −1 were calculated, in a supercell of 64 atoms whose images lie 9.6 Å apart. There, at one mean-value k-point, away from Γ, VASP relaxed 19 defect structures with PBEsol, and then, with r²SCAN, the best at each charge that the defect held. A relaxation stops, often at its first step in the second functional, once it is predicted to gain under 4 meV more in the first or 8 meV in the second, and that gain is counted. One that runs out of steps may have up to 50 meV left. The size correction (after Kumagai and Oba) uses a static permittivity of 14 to 27 by axis.", "A real Pr ion may take a hole itself, and turn tetravalent, so a state or level that has holes on other atoms may not be real.", "Each charge's spin was chosen at a k-point that splits degenerate levels, and in PBEsol unless another came close there, so a higher one may be the true one. Only the nearest neighbours are listed, so longer bonds may be left out.", "The remaining notes are on the crystal's structure and ground state.", "Pr is calculated as trivalent, with its 4f electrons held in the core, so their moment and levels are left out. Its PAW file is pslibrary's, regenerated with an added f projector that was set by agreement with VASP.", "Pr's filled 4f level can really lie above the anions' bands, and narrow the gap greatly.", "The gap in r²SCAN is usually too narrow, unless a real 4f level lies inside it."], "caution": "Some of these results are doubtful; see the notes after them.", "structure": {"origin_choice": 2, "cell": {"a": 4.784, "c": 11.135}, "sites": [["Na", "4a", 0, 0.75, 0.125], ["Pr", "4b", 0, 0.25, 0.375], ["O", "8e", 0, 0.25, 0.156]], "relaxed_in": "r²SCAN", "starting_structure": "a calculated one from the Materials Project"}, "values": {"host_band_gap_eV": 4.74, "stable_charges": [3, 2, 0, -1], "transition_levels": [{"charges": "+3/+2", "above_valence_band_eV": 0.75, "below_conduction_band_eV": 3.99}, {"charges": "+2/0", "above_valence_band_eV": 1.37, "below_conduction_band_eV": 3.37}, {"charges": "0/-1", "above_valence_band_eV": 2.15, "below_conduction_band_eV": 2.58}]}, "ground_state": {"method": "r²SCAN", "program": "our DFT code", "energy_above_hull_meV_per_atom": 0, "magnetic_order_without_4f_moments": "none"}, "notes_on_the_results": {"notes": ["VASP then ran HSE06 on five of the defect's structures and on the perfect cell, with the atoms held. Those are the states that were stable in r²SCAN or might become so, and the hybrid hasn't tested any other charge. The valence-band top is the perfect cell's highest level, moved by r²SCAN's step from its k-point to the true top, and the gap of 4.7 eV is HSE06's by our DFT code. The 4f electrons of Pr are held in the core, so any band edge, level or trapping that they would bring is left out.", "As the Fermi level rises through the gap, the defect's charge goes from +3 to +2, then 0, then −1. (+3/+2) lies 0.75 eV above the valence-band top and 3.99 eV below the conduction-band bottom. (+2/0) lies 1.37 eV above the valence-band top and 3.37 eV below the conduction-band bottom. It takes more than one electron at once (negative U), and there the charge +1 lies 0.24 eV higher. (0/−1) lies 2.15 eV above the valence-band top and 2.58 eV below the conduction-band bottom.", "Counting from the valence-band top, the study from r²SCAN's energies, in the same gap, has (+3/+2) at 0.63 eV; (+2/0) at 1.07 eV; (0/−1) at 2.24 eV.", "At a charge of −1, it has 3 Pr at 2.37 Å and 2 Na at 2.43 Å, where O had 2 Na at 2.42 Å and 3 Pr at 2.42 Å. At a charge of 0, with one unpaired electron and 73% of the atoms' spin on one N, it has 3 Pr at 2.42 to 2.61 Å and 3 Na at 2.46 to 2.83 Å, where O had 2 Na at 2.42 Å and 3 Pr at 2.42 Å. At a charge of +2, with one unpaired electron and 67% of the atoms' spin on one N, it has 1 O at 1.41 Å, 2 Pr at 2.54 to 2.58 Å and 2 Na at 2.56 Å, where O had 2 Na at 2.42 Å and 3 Pr at 2.42 Å (of which 1 Pr is now 2.86 Å away), and lies 0.5 Å off the site, and one O atom has moved 1.2 Å towards the defect's site. At a charge of +3, with two unpaired electrons and 93% of the atoms' spin on one N and one O, it has 1 O at 1.29 Å and 2 Na at 2.61 Å, where O had 2 Na at 2.42 Å and 3 Pr at 2.42 Å (of which 3 Pr are now 2.70 to 2.83 Å away), and lies 0.4 Å off the site, and one O atom has moved 1.5 Å towards the defect's site.", "At a charge of +3, HSE06 leaves a force of 1.2 eV/Å, net of any in the perfect cell, on an atom, so that state might gain up to some tenths of an eV by relaxing.", "HSE06 often makes so wide a gap too narrow, by a few tenths of an eV or, in the widest, by over 2 eV, so levels may lie further from one edge or both than is given, and one just inside the true gap may be missed.", "The remaining notes are on the crystal's structure and ground state.", "Learned potentials relaxed some other structures of this formula and put them higher, and DFT didn't calculate them, so one may still be lower."], "on_the_method": {"known_error": "Only two deep acceptors' levels were checked, which were 0.06 and 0.13 eV deeper than measured."}}, "run_times": {"this_property": ["Our DFT code, r²SCAN single point (8 atoms, 75 k-points): 6 s on 4 vCPUs (Intel Xeon).", "Our DFT code, HSE06 single point with band energies (8 atoms, 75 k-points, bands at 2 k-points): 24 s on 16 vCPUs (AMD EPYC).", "Our DFT code, r²SCAN single point with band energies (8 atoms, 147 k-points, bands at 4 k-points): 8 s on 4 vCPUs (Intel Xeon).", "Our DFT code, r²SCAN DFPT Γ-point phonons, permittivity and Born charges with their ground state (8 atoms, 75 k-points, 144-point k-mesh for the field's response in a reduced basis, 384-point k-mesh for the sum of the electric susceptibility): 3.3 min on 4 vCPUs (AMD EPYC).", "pydefect, finite-size charge corrections, 24 runs: 2 to 3 s each on 4 vCPUs, summing to 55 s.", "Its runs, timed or not, include those on the perfect crystal, and the semilocal search for the defect's structures."]}}